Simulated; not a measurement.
{"formula": "CoSi", "space_group": "C2/m", "property": "electric field gradients and quadrupole couplings", "method": {"name": "r²SCAN", "program": "dft", "known_error": "In our tests on 74 crystals, none a known magnet or with a U, 83 quadrupole couplings lay typically 10% from the measured ones, but small ones can be far off, and in four salts with nearly degenerate d orbitals Fe's Mössbauer splittings were mostly 1.6 to 3 times too large."}, "notes": ["The gradients are for atoms at rest. Vzz is the tensor's principal value of largest size. A coupling is the size of eQVzz/h, for the isotope's tabulated quadrupole moment Q (Stone, IAEA, INDC(NDS)-0833, 2021).", "The gradients are those of the magnetic state, whose order, uneven filling of the orbitals or slight distortion can give a site a gradient or an asymmetry that the structure's symmetry forbids. Where it makes a site's atoms differ, the largest is given. An NQR line leaves out the hyperfine field of that order, which would split it.", "The remaining notes are on the crystal's structure and ground state.", "r²SCAN puts the magnetic metals Cr, Fe and Co too low in energy beside many of their compounds, so one that has been made can seem unstable, most of all where that element is among its competing phases."], "caution": "Some of these results are doubtful; see the notes after them.", "structure": {"cell": {"a": 8.143, "b": 2.737, "c": 3.926, "beta": 104.47}, "sites": [["Co", "4i", 0.1148, 0, 0.3047], ["Si", "4i", 0.3783, 0, 0.1848]], "relaxed_in": "r²SCAN", "starting_structure": "a calculated one from the Alexandria database"}, "values": {"sites": {"Co": {"Vzz_1e21_V_per_m2": 1.15, "asymmetry": 0.7, "Vzz_axis": "along b", "isotope": "59Co", "quadrupole_coupling_size_MHz": 11.7, "highest_NQR_line_MHz": 2.38}, "Si": {"Vzz_1e21_V_per_m2": -2.71, "asymmetry": 0.17}}}, "ground_state": {"method": "r²SCAN", "program": "dft", "energy_above_hull_meV_per_atom": 90, "magnetic_order": "antiferromagnetic"}, "notes_on_the_results": {"notes": ["By Löwdin's projections, Co's d orbitals hold 8.07 electrons, and dxy + dx²−y² − (dxz + dyz)/2 − dz² is −0.02, with z along the axis of Vzz. These counts move charge from anions to cations, so they compare only between sites with like neighbours, and to about 0.03 electron. A positive imbalance makes Vzz more positive, but uneven p orbitals, which aren't counted, often outweigh it.", "At Si, a coarser mesh of k-points may change the gradient by up to a quarter, or by 0.04 × 10²¹ V/m² where it is small.", "The remaining notes are on the crystal's structure and ground state.", "The crystal lies 90 meV per atom above another structure of this formula, a measured one (COD 1010036) in space group P2_13.", "DFT often gives a metal weak moments that the real one lacks, so this one's may not be real."]}, "run_times": {"this_property": ["r²SCAN single point with electric field gradients, 2 runs (8 atoms, spin-polarised): 29 s (2,240 k-points) and 61 s (4,624 k-points) on 16 vCPUs (AMD EPYC).", "r²SCAN single point (8 atoms, 2,688 k-points, spin-polarised): 36 s on 16 vCPUs (AMD EPYC).", "Together these used 34 vCPU-minutes."]}}